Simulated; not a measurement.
{"formula": "GdRu2SiC", "space_group": "Cmcm", "property": "dilute substitutional solute", "of": {"solute": "Hf"}, "method": {"name": "r²SCAN supercell, relaxed in a fixed cell and corrected for its strain", "program": "dft", "known_error": "In pure non-magnetic metals, plain r²SCAN missed 22 measured heats of solution by 0.13 eV on average and up to 0.5, 32 changes of volume by 0.6 Å³ and up to 3.8, with transition metals' the worst, and 18 bindings with a vacancy by 0.07 eV and up to 0.2, and all three heats at saturation were 0.3 to 0.7 eV too high; no compound was checked; no magnet was checked in this functional."}, "notes": ["The remaining notes are on the crystal's structure and ground state.", "r²SCAN can choose the wrong magnetic order in a metal."], "caution": "Some of these results are doubtful; see the notes after them.", "structure": {"cell": {"a": 3.835, "b": 11.052, "c": 7.133}, "sites": [["Gd", "4c", 0, 0.4509, 0.25], ["Ru", "8f", 0, 0.1642, 0.0574], ["Si", "4c", 0, 0.7297, 0.25], ["C", "4a", 0, 0, 0]], "relaxed_in": "r²SCAN", "starting_structure": "a measured one from the Crystallography Open Database"}, "values": {"replaces": "Gd", "heat_of_solution_from_its_element_eV": -1.08, "chemical_potential_of_the_replaced_atom_for_that_heat_from_its_element_eV": -1.9, "heat_of_solution_at_saturation_eV": 1.09, "change_of_volume_Å3_per_solute_atom": -5.7}, "ground_state": {"method": "r²SCAN", "program": "dft", "energy_above_hull_meV_per_atom": 0, "magnetic_order": "antiferromagnetic"}, "notes_on_the_results": {"notes": ["One atom of Hf took the place of one of Gd or Ru or Si or C in an antiferromagnetic supercell of 80 atoms that repeats every 10.7 Å, and the atoms were relaxed in the fixed cell. Each of four unlike sites was calculated.", "Its heat of solution on Gd is −1.08 eV, counted from hcp Hf (space group P6_3/mmc), so dissolving it gives off heat. That is for the growth of the host that favours the solute most, with a chemical potential, counted from the element at 0 K, of −1.90 eV for Gd, in equilibrium with elemental C, elemental Ru and solid GdRu₂Si₂ from the Materials Project. The heat would be −0.24 eV on Ru, −0.15 eV on Si and 4.26 eV on C, in the growth that favours each. So those differences needn't be site preferences. The Hf prefers the site of Gd to that of Ru by 1.28 eV where the host is grown poorest in Gd, the site of Ru to that of Gd by 0.20 eV where it is poorest in Ru, the site of Si to that of Gd by 0.21 eV where it is poorest in Si, and the site of Gd to that of Si by 0.07 eV where it is poorest in C. At saturation the heat on Gd is 1.09 eV, with chemical potentials, counted from the elements at 0 K, of −2.17 eV for Hf and −1.90 eV for Gd, in equilibrium with elemental C, elemental Ru, solid GdRu₂Si₂ from the Materials Project and solid HfC from the Materials Project. The higher the heat at saturation, the less dissolves.", "With the Hf on Gd, relaxing moves the nearest atoms: 4 C by 0.13 Å inwards; 3 Si by 0.01 Å inwards on average; 4 Ru by 0.06 Å inwards. The Hf ends 0.04 Å off the site, and as nearest neighbours has 4 C at 2.54 Å, 3 Si at 3.04 to 3.12 Å and 4 Ru at 3.13 Å. By the cell's stress and the host's bulk modulus, each atom of Hf would shrink the crystal by 5.7 Å³, or 38% of a mean atom's volume. For the fixed cell's strain, 0.01 eV has been taken off its energy there. The Hf itself has next to no moment. The cell has a net moment of 7.08 μB.", "On Ru the Hf would change the volume by +9.6 Å³, and has 1 C at 2.13 Å. On Si it would change the volume by +11.5 Å³, and has 6 Ru at 2.59 Å and 1 Gd at 3.10 Å. On C it would change the volume by +17.1 Å³, ends 1.07 Å off the site, and has 2 Ru at 2.35 to 2.54 Å, 2 Gd at 2.64 to 2.80 Å and 1 C at 2.79 Å.", "No site between the atoms was calculated. Each cell was relaxed again after the Hf had been pushed 0.3 Å off its place, so that no symmetry could hold it. That lowered the cell's energy by 0.77 eV for the lone Hf on C, and the results above are for that form. A lower form may still have been missed. Zero-point motion and the entropy of vibrations are left out."]}, "run_times": {"this_property": ["Choice of a supercell: 2 s on 16 vCPUs (AMD EPYC).", "r²SCAN single point, 5 runs (spin-polarised): from 81 s (20 atoms, 480 k-points) to 18 min (80 atoms, 120 k-points) on 16 vCPUs, summing to 33 min.", "r²SCAN single point, 3 runs (80 atoms, 120 k-points, spin-polarised): 14 to 31 min each on 32 vCPUs (Intel Xeon), summing to 67 min.", "r²SCAN relaxation in a fixed cell, 13 runs (80 atoms, 12 k-points, spin-polarised): from 80 s (5 steps) to 7.8 min (10 steps) on 16 vCPUs, summing to 55 min.", "Together these used 59 vCPU-hours.", "Its runs, timed or not, include those on the perfect crystal, but not any shared ones behind its elements' energies and its competing phases."]}}